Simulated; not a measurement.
{"formula": "Cu7Sn", "space_group": "Fm-3m", "property": "Mössbauer parameters", "of": {"nucleus": "119Sn"}, "method": {"name": "r²SCAN", "program": "dft", "known_error": "In our tests its isomer shifts missed 27 measured ones by 0.12 mm/s on average, and its splittings were typically a quarter off, and too large for tin(II)."}, "notes": ["The parameters are for atoms at rest. Velocities are for the γ ray of 23.87 keV.", "The isomer shift is against CaSnO₃ or SnO₂, from the density at the nucleus by a straight line that is fitted to the measured shifts of 27 sites. How well it ranks similar crystals hasn't been tested.", "The values leave out spin–orbit coupling.", "The remaining notes are on the crystal's structure and ground state.", "r²SCAN puts grey tin, the reference for Sn, about 0.1 eV per atom too far below white tin, the metal (against the real difference in Mehl et al., arXiv:2010.07168). So a metal's formation energy can be about 0.1 eV too high for each Sn atom, as our fit to measured intermetallics also finds, with a wide scatter. That changes its energy above the hull only where elemental Sn is a competing phase."], "values": {"sites": {"Sn": {"isomer_shift_mm_per_s": 1.44, "quadrupole_splitting_mm_per_s": 0}}}, "structure": {"cell": {"a": 7.421}, "sites": [["Cu", "4a", 0, 0, 0], ["Cu", "24d", 0, 0.25, 0.25], ["Sn", "4b", 0.5, 0.5, 0.5]], "relaxed_in": "r²SCAN", "starting_structure": "a guess, made by putting other elements into a known structure and scaling its cell"}, "ground_state": {"method": "r²SCAN", "program": "dft", "energy_above_hull_meV_per_atom": 59, "magnetic_order": "none"}, "notes_on_the_results": {"notes": ["By Löwdin's projections, Sn's valence shell holds 1.48 s and 3.49 p electrons. These counts move charge from anions to cations, so they compare only between sites with like neighbours, and to about 0.03 electron. In a few test crystals an s electron was worth about +3.6 mm/s of shift, and a p electron −0.4."]}, "run_times": {"this_property": ["r²SCAN single point with electric field gradients, 2 runs (8 atoms): 12 s (12×12×12 k-mesh) and 19 s (16×16×16 k-mesh) on 4 vCPUs (AMD EPYC).", "r²SCAN single point (8 atoms, 1,024 k-points): 12 s on 4 vCPUs (AMD EPYC).", "Together these used 2.9 vCPU-minutes."]}}